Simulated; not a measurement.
{"formula": "Na2Ni(CO3)(SO4)", "space_group": "P2_1/m", "property": "relaxed structure and formation energy", "method": {"name": "r²SCAN+U (U = 2.4 eV on Ni)", "program": "dft", "known_error": "On oxides and halides with a U in our tests, it missed measured formation enthalpies by 0.03 eV per atom and volumes by 1% on average. Its competing phases and elements may have used any of our builds. Put on one zero, their energies agreed within 0.13 meV per atom in nine of ten, but about one magnetic run in fifty ended in another state."}, "notes": ["A learned potential took the relaxation's first steps, and DFT finished it. No distortion of lower symmetry was looked for, except any that an order of spins or orbitals brings, so the crystal may be unstable against one.", "The hull is built from a list of measured and predicted phases of these elements, in the same method. Most of those were relaxed by a learned potential and then loosely by DFT, which in a few left the potential's cell as it was.", "The energies of the metals with a U, and of O₂, F₂ and Cl₂, each have a shift that is fitted to measured formation enthalpies.", "A label such as O1 counts that element's sites, in the structure's order.", "Its gap is called direct or indirect in the zone of the magnetic cell, which is twice as large as the crystal's primitive cell and folds its bands.", "In our tests on oxides of divalent Mn or Ni, the gap in r²SCAN with a U was mostly too narrow, by up to 1.8 eV.", "r²SCAN+U can choose the wrong magnetic order, or give one to a crystal that really has none."], "structure": {"cell": {"a": 5.168, "b": 6.586, "c": 8.87, "beta": 91.49}, "sites": [["Na", "4f", 0.2293, 0.001, 0.283], ["Ni", "2e", 0.7792, 0.25, 0.1459], ["C", "2e", 0.7167, 0.25, 0.4168], ["S", "2e", 0.28, 0.25, 0.9222], ["O", "2e", 0.1633, 0.25, 0.0734], ["O", "2e", 0.5273, 0.25, 0.3161], ["O", "2e", 0.5686, 0.25, 0.9416], ["O", "2e", 0.6798, 0.25, 0.5555], ["O", "2e", 0.9448, 0.25, 0.3585], ["O", "4f", 0.1954, 0.0688, 0.8366]], "relaxed_in": "r²SCAN+U (U = 2.4 eV on Ni)", "before_relaxation": {"source": "a calculated one from the Materials Project", "space_group": "P2_1/m", "cell": {"a": 5.257, "b": 6.682, "c": 9.005, "beta": 92.04}, "sites": [["Na", "4f", 0.2308, 0.0024, 0.286], ["Ni", "2e", 0.7775, 0.25, 0.1456], ["C", "2e", 0.7224, 0.25, 0.4155], ["S", "2e", 0.2762, 0.25, 0.9235], ["O", "2e", 0.1575, 0.25, 0.0721], ["O", "2e", 0.5313, 0.25, 0.316], ["O", "2e", 0.5616, 0.25, 0.9459], ["O", "2e", 0.69, 0.25, 0.5538], ["O", "2e", 0.9472, 0.25, 0.3566], ["O", "4f", 0.1947, 0.07, 0.8376]]}}, "values": {"formation_energy_eV_per_atom": -1.77, "energy_above_hull_meV_per_atom": 56, "band_gap_eV": 3.5, "gap_is_direct": false, "least_direct_gap_eV": 3.51, "density_g_per_cm3": 2.87, "volume_Å3_per_atom": 12.57, "magnetic_order": "antiferromagnetic", "kind_of_order_is_decided_in_this_method": true, "net_moment_μB_per_formula_unit": 0.0, "dimensions_of_bonding": 3, "is_polar": false, "nearest_neighbours_Å": {"C–O": 1.25, "S–O": 1.47, "Ni–O": 2.02, "Na–O": 2.23}, "neighbours": {"Na": "6 O (5 at 2.23 to 2.50 and 1 at 2.81 Å) [1 more O at 3.22 Å]", "Ni": "6 O at 2.02 to 2.11 Å [NiO₆ octahedron, angles 65 to 108°]", "C": "3 O (1 at 1.25, 1 at 1.30 and 1 at 1.31 Å)", "S": "4 O (2 at 1.47, 1 at 1.48 and 1 at 1.50 Å)", "O1": "1 S at 1.48 Å, 1 Ni at 2.10 Å (S–O–Ni 133°) and 2 Na at 2.50 Å", "O2 and O5": "1 C at 1.30 to 1.31 Å, 1 Ni at 2.02 to 2.05 Å (C–O–Ni 90 to 91°) and 2 Na at 2.26 to 2.31 Å", "O3": "1 S at 1.50 Å, 1 Ni at 2.09 Å (S–O–Ni 126°) and 2 Na at 2.81 Å", "O4": "1 C at 1.25 Å and 2 Na at 2.23 Å", "O6": "1 S at 1.47 Å, 1 Ni at 2.11 Å (S–O–Ni 139°) and 1 Na at 2.46 Å"}, "shortest_distances_of_other_pairs_Å": {"Na–Ni": 3.07, "Na–C": 3.14, "Na–Na": 3.28}, "lowest_mixture_of_other_formulas": [{"formula": "Na2SO4", "space_group": "Fddd", "share_of_atoms": 0.583, "formation_energy_eV_per_atom": -2.054, "structure_is_from": "the Materials Project"}, {"formula": "NiCO3", "space_group": "R-3c", "share_of_atoms": 0.417, "formation_energy_eV_per_atom": -1.506, "structure_is_from": "the Materials Project"}], "energy_above_that_mixture_meV_per_atom": 56}, "notes_on_the_results": {"notes": ["Through its 6 O, Na shares faces with 1 Na and 1 Ni, an edge with 1 Na, and corners with 2 Ni, 3 C and 3 S. Through its 6 O, Ni shares faces with 2 Na, an edge with 1 C, and corners with 4 Na and 4 S. Through its 3 O, C shares an edge with 1 Ni, and corners with 6 Na. Through its 4 O, S shares corners with 6 Na and 4 Ni.", "The formation energy is relative to bcc Na, Ni's fitted energy, graphite, orthorhombic S₈ and O₂'s fitted energy.", "No other structure of this formula was found to lie lower.", "Occupations of the d shells' natural orbitals, out of 1 for each spin, with U = 2.4 eV on Ni: Ni, majority 1.00 × 4, 0.99 and minority 1.00 × 2, 0.99, 0.18, 0.11."]}, "run_times": {"relaxation_and_ground_state": ["The learned potential PET-OMat, first guess at the structure, which DFT may not use (24 atoms): 15 s on 4 vCPUs (AMD EPYC).", "r²SCAN+U single point, 11 runs (spin-polarised): from 8 s (48 atoms, 12 k-points, light settings) to 64 s (48 atoms, 60 k-points) on 16 vCPUs (Intel Xeon), summing to 3.6 min.", "r²SCAN+U single point, 5 runs (24 atoms, 24 k-points, light settings): from 14 s to 28 s (spin-polarised) on 4 vCPUs (Intel Xeon), summing to 1.7 min.", "r²SCAN+U relaxation (24 atoms, 36 k-points, spin-polarised, 6 steps): 17 s on 16 vCPUs (Intel Xeon).", "r²SCAN+U single point with band energies, 2 runs (48 atoms, 60 k-points, spin-polarised): 88 s (bands at 81 k-points) and 93 s (bands at 60 k-points) on 16 vCPUs (Intel Xeon).", "Together these used 2.0 vCPU-hours."]}}